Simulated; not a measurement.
{"formula": "TiMnCo2Rh2Al2", "space_group": "P-4m2", "property": "optical response and colour of a metal", "method": {"name": "r²SCAN", "program": "dft", "known_error": "In our tests on 21 metals, its reflectance near 633 nm missed the measured one by 4 percentage points in the median, but by 19 to 28 in copper, TiN and AuAl₂, and in an earlier test by 38 in VN."}, "notes": ["The spectrum is that of independent particles, without local fields or spin–orbit coupling. The free electrons' damping isn't calculated, but taken as 0.1 eV. The transitions between bands are smeared by 0.1 eV, and their lifetimes, which would smooth peaks and dips, are left out.", "A reflectance is a flat surface's at normal incidence, and the colour is that of its mirror reflection in daylight. They and ε are means over polarisations. The film is free-standing and has that mean ε, and the sunlight is AM1.5G. The sphere is far smaller than the wavelength, and a value for a range is a mean over photon energy.", "These are the figures of the magnetic order that is given, and can change much with that order. The plasma energy and colour can be far off if the moments are false.", "The lowest plasmon is taken as the first energy at which ε₁ rises through zero with an ε₂ under 2, or under 5 if that zero is sharp. The strongest peak of energy loss can lie far higher. Over 8 eV ε₁ often grazes zero, so the plasmon can be many eV wide, and another zero could have counted. Its energy hasn't been tested against measurement.", "The remaining notes are on the crystal's structure and ground state.", "r²SCAN puts the magnetic metals Cr, Fe and Co too low in energy beside many of their compounds, so one that has been made can seem unstable, most of all where that element is among its competing phases.", "r²SCAN can give a metal moments that are too large, or that the real one lacks, and can choose the wrong order."], "structure": {"cell": {"a": 4.153, "c": 6.002}, "sites": [["Ti", "1a", 0, 0, 0], ["Mn", "1c", 0.5, 0.5, 0.5], ["Co", "2g", 0, 0.5, 0.2507], ["Rh", "2g", 0, 0.5, 0.7514], ["Al", "1b", 0.5, 0.5, 0], ["Al", "1d", 0, 0, 0.5]], "relaxed_in": "r²SCAN", "starting_structure": "a calculated one from the Open Quantum Materials Database"}, "values": {"unscreened_plasma_energy_of_free_electrons_eV": 2.28, "least_unscreened_plasma_energy_over_polarisations_eV": 1.6, "polarisation_of_plasmon_and_onset": "across c", "lowest_plasmon_eV": 17.55, "interband_onset_eV": null, "reflectance_percent": {"450 nm": 54, "550 nm": 52, "633 nm": 52, "650 nm": 52}, "permittivity_at_633_nm": {"ε1": 14, "ε2": 25}, "interband_ε2": {"0.5 eV": 24, "0.75 eV": 21, "1 eV": 24, "1.25 eV": 22, "1.5 eV": 22, "2 eV": 24, "3 eV": 22, "5 eV": 8.5}, "colour_CIELAB": {"L*": 78, "a*": -1, "b*": -2, "C*": 2}, "sunlight_absorbed_by_an_opaque_piece_percent": 48, "daylight_through_a_10_nm_film_percent": 17, "width_of_hyperbolic_range_eV": 0.0, "absorption_of_a_small_sphere_in_water_um2_per_um3": {"400 to 700 nm": 8.9, "700 to 1350 nm": 3.5}, "mean_interband_ε2_from_800_to_2500_nm": 22}, "ground_state": {"method": "r²SCAN", "program": "dft", "energy_above_hull_meV_per_atom": 33, "magnetic_order": "ferromagnetic"}, "notes_on_the_results": {"notes": ["The free electrons' plasma energy is 2.28 eV (2.6 across c and 1.6 along c). The plasmon is given for light polarised across c, where the crystal conducts best. That polarisation's ε₁ first rises through zero at 0.42 eV, but with an ε₂ of 40 that is too damped to count as a plasmon. The lowest zero that is sharp, or has little loss, is the plasmon at 17.55 eV.", "Up to 8 eV, the mean ε₂ of the transitions between bands has a local peak of 28 at 2.4 eV. For light polarised across c, the ε₂ of the transitions between bands is already over 1 at 0.3 eV, the lowest energy that is looked at, so no onset is given. A clear window, in which it stays under 1 just above the plasmon, is looked for only where the plasmon lies under 5 eV.", "At 633 nm, depending on the polarisation, it reflects 50% across c and 57% along c, a contrast of 7 points.", "The absorption of a small sphere of it in water has no strong, clear peak between 0.5 and 5 eV, but rises to 63 μm² per μm³ by 5 eV. The sphere's plasmon needs ε₁ near −3.5 and a small ε₂.", "From 0.3 eV, the lowest energy that is looked at, to 0.42 eV, ε₁ is negative for one polarisation and positive for another, and that is the widest of several such stretches. But to count as hyperbolic it has to be larger in size than ε₂ in both, and no such range is 0.05 eV wide. Within that stretch it comes nearest at 0.31 eV, where ε is −21 + 53i across c and 11 + 25i along c."]}, "run_times": {"this_property": ["r²SCAN single point with independent-particle optics (8 atoms, 864 k-points, 121 bands, k·p interpolation between the k-points, spin-polarised): 4.8 min on 4 vCPUs (Intel Xeon)."]}}